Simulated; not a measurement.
{"formula": "Pd2AuBi", "space_group": "Fm-3m", "property": "surface energy and work function", "of": {"face": "(1 0 0)", "termination": "half a plane of Pd, with AuBi at 1.66 Å beneath it as cut"}, "method": {"name": "r²SCAN on a slab", "program": "dft", "known_error": "In our r²SCAN tests, work functions were 0.2 eV too low on average and up to 0.7 (37 faces of 16 crystals), and five elements' mean surface energies within 21% of measurement; compounds' are untested."}, "notes": ["The surface stress is rough: in our test on one face of a metal, it went from 0.8 to 1.9 N/m with the mesh and the thickness.", "The cut leaves half of one plane on each side, and a face that ends in a whole plane can have very different values.", "The cut breaks 18.2 Pd–Au (2.87 Å), 18.2 Pd–Bi (2.87 Å), 18.2 Pd–Pd (3.32 Å) and 9.1 Au–Bi (3.32 Å) bonds per nm², for the two new faces together.", "The slab is bare and stoichiometric. A learned potential (PET-OMat) chose its cut and starting positions, from which r²SCAN relaxed it. A reconstruction may have been missed, and no other thickness was tried.", "The values leave out spin–orbit coupling."], "values": {"surface_energy_J_per_m2": 1.09, "work_function_eV": 4.45, "tensile_surface_stress_averaged_over_directions_N_per_m": 1.1, "outer_atoms_move_out_from_slab_middle_A": {"Pd": -0.43}}, "structure": {"cell": {"a": 6.631}, "sites": [["Pd", "8c", 0.25, 0.25, 0.25], ["Au", "4a", 0, 0, 0], ["Bi", "4b", 0.5, 0.5, 0.5]], "relaxed_in": "r²SCAN", "starting_structure": "a calculated one from the Materials Project", "slab": {"atoms": 40, "thickness_A": 16.6, "surface_cell": {"a": 6.63, "b": 6.63, "gamma": 90.0}}}, "ground_state": {"method": "r²SCAN", "program": "dft", "energy_above_hull_meV_per_atom": 25, "magnetic_order": "none"}, "notes_on_the_results": {"notes": ["Another cut of this face gives 1.07 J/m², as the mean of its two sides.", "Another cut of this face gives 1.0 J/m²."]}, "run_times": {"this_property": ["The learned potential PET-OMat, first guess at the structure, which DFT may not use (4 atoms): 11 s on 4 vCPUs (AMD EPYC).", "The learned potential PET-OMat, screening and relaxations of candidate slabs, 3 runs (at most 112 atoms): from 22 s (1 face) to 71 s (8 faces) on 16 vCPUs (Intel Xeon), summing to 2.0 min.", "r²SCAN relaxation in a fixed cell, 6 runs (cell with vacuum): from 13 s (16 atoms, 64 k-points, 4 steps) to 69 s (40 atoms, 36 k-points, 5 steps) on 16 vCPUs, summing to 4.0 min.", "r²SCAN single point, 7 runs: from 11 s (16 atoms, 144 k-points, cell with vacuum) to 2.4 min (40 atoms, 81 k-points, cell with vacuum) on 16 vCPUs, summing to 8.2 min.", "r²SCAN single point, 4 runs: from 24 s (4 atoms, 2,448 k-points) to 60 s (8 atoms, 1,620 k-points) on 4 vCPUs (AMD EPYC), summing to 2.9 min.", "Together these used 4.0 vCPU-hours.", "These runs were for 6 cuts of its faces together."]}}